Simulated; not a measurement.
{"formula": "IrIn4S", "space_group": "Imma", "property": "orbital make-up of the electronic states", "method": {"name": "r²SCAN, with Löwdin's projections of the states", "program": "our DFT code", "known_error": "In our tests on 61 crystals, our DFT code and VASP agreed within 0.05 eV on a centre and 1 point on a share nine times in ten, but another choice of orbitals often changes a share by 10 to 60% of itself, and typically moves a centre by 0.1 eV, or by 0.3 for an early metal's d and 0.7 for a metal's p."}, "notes": ["Our DFT code projects the states on free atoms' orbitals, made orthogonal by Löwdin's method, and our own script averages over energy, so counts and shares are approximate.", "A shell's centre is the mean energy of the middle 80% of its filled states, over all its element's atoms, and its marks are the means around their 10% and 90% points. Its count includes its share of the bonds, so a formally empty shell has one too.", "Energies are from the Fermi level, and states are counted down to −12 eV, or −17 for In 5s, In 5p and S 3p. A shell may have gaps between its marks, so its centre is a mean and needn't be a level. Weight in a distant band can pull a mark far out, and the centre too.", "Densities of states are of both spins, and are converged to about 5%, except beside narrow peaks and in dips. Those at the Fermi level are averaged over about 0.1 eV, so beside a steep edge they take in its tail.", "The rest of the states lies in shells that aren't named, such as most elements' outer s, or in no orbital, as between the atoms. Most metals' empty p shells aren't projected on, so their neighbours' counts and shares take in part of that weight.", "These states are calculated without spin–orbit coupling, which would split In 5p and Ir 5d."], "structure": {"cell": {"a": 6.584, "b": 12.634, "c": 6.677}, "sites": [["Ir", "4a", 0, 0, 0], ["In", "8g", 0.25, 0.1046, 0.25], ["In", "8g", 0.25, 0.6322, 0.25], ["S", "4e", 0, 0.25, 0.4132]], "relaxed_in": "r²SCAN", "starting_structure": "a calculated one from the Alexandria database"}, "values": {"filled_shells": {"Ir 5d": {"electrons_per_atom": 8.2, "centre_eV": -2.51, "lower_mark_eV": -4.2, "upper_mark_eV": -1.4}, "In 5s": {"electrons_per_atom": 1.2, "centre_eV": -5.41, "lower_mark_eV": -8.5, "upper_mark_eV": -1.5}, "In 5p": {"electrons_per_atom": 1.7, "centre_eV": -3.83, "lower_mark_eV": null, "upper_mark_eV": -0.7}, "S 3p": {"electrons_per_atom": 4.6, "centre_eV": -4.06, "lower_mark_eV": -6.9, "upper_mark_eV": -1.6}}, "states_at_the_fermi_level_per_eV_per_atom": 0.29, "mean_states_per_eV_per_atom_in_ranges_from_the_fermi_level": {"−1.5 to 0 eV": 0.37, "−0.3 to 0 eV": 0.29, "0 to 0.3 eV": 0.29, "0 to 1.5 eV": 0.29}, "shares_at_the_fermi_level_percent": {"In 5p": 57, "Ir 5d": 15, "In 5s": 11, "S 3p": 11, "the rest": 6}, "states_at_the_fermi_level_per_eV_per_atom_of_its_element": {"Ir 5d": 0.27, "In 5s": 0.049, "In 5p": 0.25, "S 3p": 0.19}}, "ground_state": {"method": "r²SCAN", "program": "our DFT code", "energy_above_hull_meV_per_atom": 99, "magnetic_order": "none"}, "notes_on_the_results": {"notes": ["Part of In 5p lies far down, among the s bands, which pull its lower mark down to −9.6 eV, so that isn't given as a value.", "Within 1.5 eV of the Fermi level the density of states, per eV and atom and averaged over about 0.1 eV, is highest (0.48) at −1.10 eV. Within 1.5 eV of the Fermi level it is lowest (0.19) at +0.75 eV."]}, "run_times": {"this_property": ["Our DFT code, r²SCAN single point with density of states (12 atoms, 6×6×6 k-mesh, 11×11×11 k-mesh for the density of states): 32 s on 16 vCPUs (AMD EPYC)."]}}